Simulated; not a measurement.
{"series": "Hf adatoms on Ge(100), with different endings", "what_changes": "the surface's ending", "about": "These values are gathered from the members' own records, and the series may have further members that aren't given here. A pair of members is compared in the methods that have both. The methods disagree on it if two put it in opposite orders, each by more than any stated margin, and it's otherwise too close to tell if one is within that margin. Signs are counted likewise. A percentage is null where the mean size is within the margin. Agreement between methods doesn't show that they're right.", "quantities": [{"quantity": "adsorption energy, in eV", "methods_and_checks": ["Plane-wave PAW in the DFT code. Sites and paths were searched on a learned potential that was corrected to each member's first method, and were converged in every semilocal one, while any hybrid's values are single points. An adsorption energy is from the clean slab and the free atom, and is negative where the atom binds. Against 26 measured adsorption energies of metal atoms, nearly all on metals, r²SCAN+rVV10's median error is 26% (0.53 eV; always guessing the measured median gives 15%), and it binds too strongly in 21. That misses our mark of 10%."], "members": [{"member": "Ge(100)-(2×1), with one H on each dimer atom", "note": "Its own record lists a doubt, and the adatom is only metastable on the surface. A rearranged structure has an adsorption energy of -5.19 eV in r²SCAN+rVV10. Its lowest site has opened a bond of the surface's caps.", "r²SCAN+rVV10": -5.078, "rev-vdW-DF2": -5.066, "PBEsol": -5.427, "HSE06+D3(BJ)": -4.914}, {"member": "bare Ge(100), with buckled dimers (p(2×2))", "note": "Its own record lists a doubt, and the adatom is only metastable on the surface.", "r²SCAN+rVV10": -6.455, "rev-vdW-DF2": -6.066, "PBEsol": -6.702, "HSE06+D3(BJ)": -6.244}], "agreement": {"margin": 0.02, "all methods": {"on_each_member's_sign": {"agree": 2, "disagree": 0}, "on_each_pair's_order": {"agree": 1, "disagree": 0}}, "rev-vdW-DF2 against r²SCAN+rVV10": {"on_each_member's_sign": {"agree": 2, "disagree": 0}, "on_each_pair's_order": {"agree": 1, "disagree": 0}, "mean_difference": 0.201, "mean_absolute_difference_as_percent_of_the_mean_size": 3.5, "mean_absolute_difference_in_changes_between_members_as_percent_of_their_mean_size": 27.4}, "PBEsol against r²SCAN+rVV10": {"on_each_member's_sign": {"agree": 2, "disagree": 0}, "on_each_pair's_order": {"agree": 1, "disagree": 0}, "mean_difference": -0.298, "mean_absolute_difference_as_percent_of_the_mean_size": 5.2, "mean_absolute_difference_in_changes_between_members_as_percent_of_their_mean_size": 7.4}, "HSE06+D3(BJ) against r²SCAN+rVV10": {"on_each_member's_sign": {"agree": 2, "disagree": 0}, "on_each_pair's_order": {"agree": 1, "disagree": 0}, "mean_difference": 0.188, "mean_absolute_difference_as_percent_of_the_mean_size": 3.3, "mean_absolute_difference_in_changes_between_members_as_percent_of_their_mean_size": 3.4}}}]}